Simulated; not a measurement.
{"material": "amorphous Ta₅₈Pb₄₂ oxide", "nominal_atomic_percent": {"O": 65.16, "Pb": 14.63, "Ta": 20.21}, "how_its_cells_were_made": "The learned potential PET-MAD-S 1.6 cooled 6 melts of about 99 atoms (starting temperature 4300 to 4400 K) at 94 to 98 K/ps, with its pressure corrected to DFT's, to 45% of their starting temperature, and then to 300 K in a few ps. VASP, in r²SCAN+rVV10 without spin, then relaxed each glass's atoms and volume at 0 K. Springs kept the hot anions from pairing. So fast a quench leaves more disorder than a real glass has, and the composition may really crystallise or unmix.", "cell": "Number 4 of 6. One cell's values scatter about the glass's.", "atoms_in_the_cell": {"O": 64, "Pb": 14, "Ta": 20}, "structure": {"method": "A learned potential's quench, last relaxed in r²SCAN+rVV10 by our DFT code.", "cubic_cell_side_angstrom": 11.422, "positions_angstrom": {"O": [[1.89, 0.61, 5.51], [3.88, 2.02, 7.08], [10.1, 10.75, 3.57], [3.39, 0.4, 9.34], [5.84, 2.35, 1.95], [8.65, 0.63, 7.75], [4.24, 0.7, 0.43], [11.36, 5.5, 8.08], [2.1, 6.73, 2.28], [1.25, 7.21, 6.37], [10.4, 5.85, 2.09], [6.45, 2.55, 7.8], [0.18, 10.44, 7.96], [6.16, 6.36, 5.75], [6.0, 5.17, 10.93], [9.8, 11.06, 9.74], [1.33, 11.2, 11.19], [3.63, 7.03, 11.41], [9.89, 8.17, 7.03], [6.68, 2.86, 11.22], [5.87, 1.52, 5.08], [6.02, 7.31, 1.79], [2.29, 2.08, 1.28], [8.2, 6.7, 3.7], [8.41, 2.32, 5.54], [4.64, 2.95, 9.6], [7.91, 5.28, 1.1], [7.43, 10.83, 5.53], [0.91, 3.88, 2.55], [6.0, 5.57, 8.39], [1.22, 0.36, 3.06], [1.81, 2.71, 10.14], [6.21, 8.65, 4.03], [0.74, 3.27, 5.38], [0.5, 7.47, 11.4], [4.13, 8.99, 2.05], [3.21, 3.13, 4.74], [0.96, 1.79, 7.8], [4.45, 4.88, 1.54], [11.09, 4.52, 10.48], [8.1, 0.7, 0.75], [10.87, 1.62, 0.97], [5.84, 0.02, 7.51], [1.95, 4.07, 7.51], [5.52, 8.54, 7.2], [5.97, 11.26, 2.42], [0.36, 9.62, 5.35], [8.19, 4.15, 9.25], [8.78, 3.26, 2.38], [9.73, 4.56, 4.67], [6.28, 10.08, 0.14], [6.24, 0.69, 9.95], [8.04, 9.28, 2.17], [0.85, 7.77, 8.78], [3.59, 5.79, 6.5], [1.77, 5.46, 9.6], [10.73, 1.85, 3.85], [6.61, 4.79, 3.21], [10.69, 2.08, 9.5], [4.37, 6.42, 3.67], [9.49, 6.75, 9.71], [10.37, 3.38, 7.35], [3.46, 7.22, 8.47], [10.63, 0.84, 6.13]], "Pb": [[2.28, 4.6, 0.42], [9.28, 3.05, 11.26], [8.74, 9.09, 4.45], [0.13, 7.74, 2.16], [5.27, 3.65, 5.54], [7.58, 10.39, 9.15], [2.62, 8.65, 10.25], [9.06, 5.63, 7.58], [4.06, 1.17, 3.04], [1.96, 5.11, 4.23], [10.39, 10.83, 0.45], [7.39, 6.96, 11.15], [5.16, 10.1, 5.59], [8.26, 1.14, 3.13]], "Ta": [[6.25, 0.87, 0.48], [6.16, 4.2, 1.34], [6.37, 3.94, 9.46], [8.94, 5.08, 2.89], [0.53, 3.54, 8.86], [6.23, 9.43, 1.9], [2.54, 1.1, 10.98], [2.01, 6.08, 7.73], [10.55, 0.64, 8.23], [6.24, 6.72, 3.91], [0.1, 11.37, 4.61], [11.28, 6.41, 9.98], [5.02, 6.77, 7.33], [3.91, 7.16, 1.83], [7.2, 1.09, 6.4], [2.16, 2.26, 6.26], [4.85, 1.34, 8.6], [0.61, 2.07, 2.32], [0.15, 8.72, 7.08], [10.26, 2.96, 5.52]]}}, "density": {"method": "The volume that VASP's r²SCAN+rVV10 gave after the learned potential's quench.", "known_error": "It was 4% from the measured density (root mean square) in 45 oxide glasses and dense films.", "g_per_cm3": 8.41}, "thermal_conductivity": {"method": "Calculated by the harmonic theory of Allen and Feldman, in r²SCAN+rVV10 without spin, by our plane-wave PAW DFT code. That relaxed the cell's atoms again at its volume, to 0.003 eV/Å, and found its force constants by perturbation theory, at 500 eV and Γ. They were interpolated to 4×4×4 wavevectors, with the long-ranged forces of the Born charges. A mode's diffusivity sums its couplings to the others by the heat flux, and we gave that sum's delta function a Gaussian's standard deviation of 0.96 meV, which is four spacings of the lower half of the modes. The modes have Bose–Einstein statistics, and the structure is frozen at every temperature. Anharmonicity, the long free paths of sound waves, any electrons' heat and a film's interfaces are left out.", "known_error": "It usually reads low, and it failed its check on films. For about 55 bulk oxide glasses at room temperature, it gave a median 0.8 of the measured value, and 0.65 to 1.1 for eight in ten. About a quarter of those were measured as diffusivities, which we multiplied by our own heat capacities. For 19 oxide and nitride films the median was 0.8 too, but that range was 0.5 to 1.6, and it predicted the changes between one laboratory's films no better than assuming none. In–Zn and In–Ga–Zn oxides read 0.45 to 0.75, and no oxide of Hf or Zr could be checked. Other temperatures are nearly unchecked, and the cold values can be much lower still, as Si₃N₄'s was at 100 K.", "at_300_k_w_per_m_k": 0.516, "along_x_y_and_z_at_300_k_w_per_m_k": [0.513, 0.503, 0.532], "by_temperature_w_per_m_k": {"100 K": 0.271, "150 K": 0.361, "200 K": 0.429, "250 K": 0.479, "300 K": 0.516, "400 K": 0.562, "500 K": 0.589, "600 K": 0.605}}, "dielectric_response": {"method": "Perturbation theory in r²SCAN+rVV10 by our DFT code, on a shifted 2×2×2 mesh, with the ions' part from the harmonic modes at Γ. One soft mode can dominate that part in a cell.", "known_error": "These weren't themselves checked against measurements. In 356 oxide cells both constants were a median 2% above those of a method in VASP, whose static constant erred by about 25% against measured oxides. That one was 1.6 to 1.8 times too high for five of nine films with much La or Zr, and only 0.4 to 0.6 of the four highest measured constants, those of Nb₂O₅, SrTa₂O₆, LaLuO₃ and a bismuth borate.", "electronic_dielectric_constant": 4.63, "static_dielectric_constant": 26.8, "mean_born_charges_e": {"O": -2.57, "Pb": 3.27, "Ta": 5.94}}, "run_times": ["r²SCAN+rVV10 relaxation, perturbation theory with a field and Allen–Feldman sums in our DFT code (98 atoms): 687 s on 16 vCPUs (AMD EPYC)."]}